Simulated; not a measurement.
{"formula": "NiRu2Pt8", "space_group": "C2/m", "property": "magnetic moments under pressure", "method": {"name": "r²SCAN, from cells of slightly less and more volume with the shape and atoms relaxed, at 0 K", "program": "dft", "known_error": "In our tests of r²SCAN on three strongly magnetic metals, the net moment's fall with pressure was within 12% of the measured one in two of them, but three times too small in YFe₂, and in 29 crystals whose d ln m/d ln V was 1 or more, another meta-GGA found no magnetic order in half, and typically differed by a factor of two in the rest."}, "notes": ["The values leave out spin–orbit coupling.", "The remaining notes are on the crystal's structure and ground state.", "The magnetic orders were compared without spin–orbit coupling, which is strong on Ru, and can change which is lowest.", "r²SCAN can give a metal moments that are too large, or that the real one lacks, and can choose the wrong order."], "structure": {"cell": {"a": 13.974, "b": 3.879, "c": 6.157, "beta": 105.11}, "sites": [["Ni", "2a", 0, 0, 0], ["Ru", "4i", 0.2731, 0, 0.3717], ["Pt", "4i", 0.093, 0, 0.4521], ["Pt", "4i", 0.181, 0, 0.9174], ["Pt", "4i", 0.3628, 0, 0.8111], ["Pt", "4i", 0.4529, 0, 0.2664]], "relaxed_in": "r²SCAN", "starting_structure": "a calculated one from the Alexandria database"}, "values": {"log_moment_slope_with_log_volume": 4.63, "hydrostatic_bulk_modulus_GPa": 260}, "ground_state": {"method": "r²SCAN", "program": "dft", "energy_above_hull_meV_per_atom": 30, "magnetic_order": "ferromagnetic"}, "notes_on_the_results": {"notes": ["With 2% less and more volume (steps of 0.02 in ln V), and the shape and atoms relaxed, in the same magnetic order, the pressure changes by +5.48 and −4.91 GPa, which is a bulk modulus of 260 GPa. Each 1% of volume changes a by 0.33%, b by 0.32% and c by 0.35%, and the angles too.", "The integral of the spin density's size, which is 0.37 μB per atom, changes by −9.24% when squeezed and by +9.28% when stretched, so d ln m/d ln V is 4.63. The net moment changes by −0.337 and +0.336 μB per formula unit."]}, "run_times": {"this_property": ["r²SCAN relaxation in a fixed cell, 9 runs (11 atoms, 600 k-points, spin-polarised): from 40 s to 2.8 min (both of those: 3 steps) on 16 vCPUs, summing to 14 min."]}}